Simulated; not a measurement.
{"property": "hyperfine couplings of a paramagnetic defect, as ESR and ENDOR would see them", "host": "bulk hexagonal BN", "formula": "BN", "defect": "C on a site of B next to a vacancy of N", "symbol": "C_B–v_N", "charge": -1, "spin_S": "1/2", "method": "Every coupling is calculated by DFT, and not measured, in the plane-wave PAW program VASP 6.6.1 (a patched build), with the tensors as in Szász, Hornos, Marsman and Gali (Phys. Rev. B 88, 075202). Each is under its method's name: the screened hybrid HSE06; DD-PBE0, an unscreened hybrid with a share of 1/ε∞ = 0.262 of exact exchange (with ε∞ from r²SCAN in our DFT code); the meta-GGA r²SCAN; or the GGA PBEsol. With less exact exchange a trapped carrier tends to spread further. The cell has 168 sites, on the measured lattice (Wyckoff, Crystal Structures, volume 1, 1963), with the Γ point alone, a cutoff of 400 eV and the PAW files B, C and N. The starting structure and the spin came from an earlier search over sites, shapes and spins, in r²SCAN and HSE06 in our DFT code. HSE06 relaxed it at that spin, aiming at forces under 0.05 eV/Å. Each method was then made self-consistent at that one structure and spin, from HSE06's orbitals. The contact term includes VASP's perturbative term for the core's polarisation at B, C and N, which VASP finds with a GGA's potential in every method. The calculation is scalar-relativistic, with no spin–orbit coupling, and so has no g shift and no orbital term. It has no vibrations either. Nuclear spins, moments and abundances are from EasySpin's table, after Stone (IAEA INDC(NDS)-0658 and 0650).", "lab_check": "For nuclei other than transition-metal guests' own, the method passed its check against 73 measured couplings of 45 centres: HSE06's median error in a coupling's size was 7%, with 65 within 30%. DD-PBE0's was 7%, r²SCAN's 10% and PBEsol's 19%. HSE06's median error in 16 measured quadrupole couplings' sizes was 8%, and 58 of 71 centres had the point group of their source's model. Signs weren't checked, and many of the measured values were read from abstracts or from others' tables. Another 8 measured centres have no finished calculation.", "known_error": "In tests in HSE06 on a few centres, the largest coupling of the atom with the most spin changed by up to 7% in a cell twice as large (5 centres, in SiC, AlN, Si₃N₄ and HfO₂), by up to 3% with a higher cutoff and finer grids (9 centres), and by under 1% when relaxed further (10). In the first two of those tests, weaker couplings changed by up to 11% and 6%. All of those were at the Γ point. For five more centres in smaller cells of InGaZnO₄, In₂O₃ and ZnO, three of them at a mean-value point, the higher cutoff and finer grids changed none by over 4%. In narrower gaps the spin reaches further, and the errors are larger: for Se⁺ in Si, in PBEsol, 512 sites on a mesh changed the nearest Si's coupling by about 20%, and a weaker one by over a factor of two. Each PAW file was tested on a few small radicals or free ions, against all-electron X2C in PySCF in the same functional, with the coupling's operator by our own code. Each isotope below has VASP's error in a for the worst test with s-like spin, and for the worst with pure p or d spin, whose a comes from polarisation alone, where there was such a test. Those errors are percentages of the all-electron HSE06 value, and a positive one lies on the side away from zero. With p or d spin, much of r²SCAN's and PBEsol's difference from HSE06 in a is this error in the core's treatment, so b and the atoms' spins compare the functionals more fairly. The field gradients weren't tested in that way. Quadrupole couplings of B, Zn, Ga, Ge and In may be somewhat off. Searching 61 defects again, with three times the random moves, found a lower state at 7 of their 183 stable charges (4%).", "definitions": "Couplings are for H = S·A·I, with the state's whole spin S, and include the sign of the isotope's magnetic moment. The isotropic part a is the contact term. The axial part b is half of the dipolar principal value of largest size, so an axial tensor has a + 2b along its axis and a − b across it. At g = 2, 28.0 MHz splits a line by 1 mT. Vzz is the electric field gradient's principal value of largest size, and η is |Vxx − Vyy|/|Vzz|. In the methods other than HSE06, b and Vzz are from the principal values whose axes lie nearest to HSE06's. An atom's spin is the net spin, in electrons, of all the space that is nearer to it than to any other atom, so a vacancy's is shared among its neighbours. The parts by angular momentum are those within its PAW sphere, which misses much of a diffuse orbital and can take in some of a neighbour's. Places are in Å from the defect's middle. They and the axes are in the Cartesian frame of the primitive cell below. A small v is a vacancy.", "notes": ["In the search this charge was never the lowest, at any Fermi level in the gap, so it would be seen only out of equilibrium, as after light or irradiation."], "structure_in_HSE06": {"in_words": "One N lies between the sites, with 3 B at 1.42 to 1.63 Å. One C lies 0.55 Å from a 3-fold site of N, with 2 B at 1.55 to 1.71 Å and 1 N at 1.60 Å. A 3-fold site of N is empty, 1.07 Å from the N and 2.33 Å from the C. A 3-fold site of B is empty, 2.03 Å from the N and 1.05 Å from the C. The two empty sites are 1.45 Å apart. Those two atoms are 2.80 Å apart. A host's atom between the sites, with an empty site beside it, has sometimes just swung aside, with its bonds whole.", "atoms_as_element_x_y_z_spin": ["N -1.07 -0.42 0.76 0.00", "C 1.46 0.23 -0.24 0.63", "N 0.69 1.63 -0.25 0.04", "B -2.12 0.35 0.17 0.00", "B -0.96 -1.73 0.20 0.00", "B 2.95 0.64 -0.28 0.07", "B -0.84 -0.28 2.37 0.00", "B 1.47 -1.48 -0.17 0.04"]}, "spin_on_all_atoms_by_element": {"HSE06": {"B": 0.18, "C": 0.63, "N": 0.19}, "DD-PBE0": {"B": 0.18, "C": 0.63, "N": 0.18}, "r²SCAN": {"B": 0.17, "C": 0.62, "N": 0.21}, "PBEsol": {"B": 0.21, "C": 0.54, "N": 0.25}}, "isotopes": {"¹³C": {"I": "1/2", "γ/2π_MHz/T": 10.708, "natural_abundance_percent": 1.07, "tests_on_radicals": {"with s-like spin": {"all_electron_a_in_HSE06_MHz": 288, "VASP's_error_percent": {"HSE06": 1, "r²SCAN": 9, "PBEsol": 5}}, "with pure p spin": {"all_electron_a_in_HSE06_MHz": 83.2, "VASP's_error_percent": {"HSE06": 5, "r²SCAN": 40, "PBEsol": 19}}, "VASP's_error_in_b_in_HSE06_percent": 3}}, "¹⁴N": {"I": "1", "γ/2π_MHz/T": 3.078, "Q_barn": 0.02044, "natural_abundance_percent": 99.632, "tests_on_radicals": {"with s-like spin": {"all_electron_a_in_HSE06_MHz": 127, "VASP's_error_percent": {"HSE06": 2, "r²SCAN": 13, "PBEsol": 5}}, "with pure p spin": {"all_electron_a_in_HSE06_MHz": 26.2, "VASP's_error_percent": {"HSE06": 6, "r²SCAN": 67, "PBEsol": 22}}, "VASP's_error_in_b_in_HSE06_percent": 3}}, "¹¹B": {"I": "3/2", "γ/2π_MHz/T": 13.663, "Q_barn": 0.04059, "natural_abundance_percent": 80.1, "tests_on_radicals": {"with s-like spin": {"all_electron_a_in_HSE06_MHz": 375, "VASP's_error_percent": {"HSE06": 1, "r²SCAN": 2, "PBEsol": 4}}, "with pure p spin": {"all_electron_a_in_HSE06_MHz": -22.0, "VASP's_error_percent": {"HSE06": 99, "r²SCAN": -81, "PBEsol": 5}}, "VASP's_error_in_b_in_HSE06_percent": 2}}}, "about_the_shells": "No symmetry was imposed on the runs. The approximate point group has those of the crystal's operations that keep the nearby atoms within 0.07 Å (0.2 Å in a flexible network, if its bonds match), and the main spins and their couplings within 15%, in HSE06 or on a mesh if one was run. Spins and tensors are averaged over it, since the supercell and its k-point often have less symmetry than the defect. Where they split like nuclei by more than that, the group found is too low. A shell is the nuclei of one element that lie about as far from the defect's middle and whose principal values match within about 5% of the largest, by symmetry or by chance. Its values are their mean, and its place, neighbours and axis are those of one of them. Only the defect's own atoms, those with the most spin and the most strongly coupled are given, and none that lies nearly as close to the defect's image in the next cell. The values are for one frozen structure, whose spin can be gathered on fewer atoms than ESR finds. A real centre that hops or tunnels between like distortions shows their average, and one on another of the host's sites may differ.", "approximate_point_group": "C1", "shells": [{"nucleus": "¹³C", "count": 1, "role": "the defect's own and the one with the most spin in HSE06", "place_Å": "1.46 0.23 -0.24", "neighbours": "2 B at 1.55 to 1.71 Å and 1 N at 1.60 Å", "spin_on_each_atom": {"HSE06": 0.628, "DD-PBE0": 0.632, "r²SCAN": 0.624, "PBEsol": 0.536}, "spin_in_its_sphere_in_HSE06": {"s": 0.022, "p": 0.319}, "isotropic_a_MHz": {"HSE06": 78.2, "DD-PBE0": 79.4, "r²SCAN": 134, "PBEsol": 49.8}, "core's_part_of_a_in_HSE06_MHz": -67.6, "axial_b_MHz": {"HSE06": 58.7, "DD-PBE0": 59.0, "r²SCAN": 60.7, "PBEsol": 50.4}, "principal_values_in_HSE06_MHz": [196, 20.1, 18.8], "axis_of_b_in_HSE06": "0.03 0.02 1.00"}, {"nucleus": "¹⁴N", "count": 1, "role": "the defect's own", "place_Å": "-1.08 -0.42 0.76", "from_the_nearest_atom_with_the_most_spin_Å": 2.8, "neighbours": "3 B at 1.42 to 1.63 Å", "spin_on_each_atom": {"HSE06": 0.004, "DD-PBE0": 0.004, "r²SCAN": 0.005, "PBEsol": 0.008}, "spin_in_its_sphere_in_HSE06": {"p": 0.002}, "isotropic_a_MHz": {"HSE06": 0.25, "DD-PBE0": 0.24, "r²SCAN": 0.3, "PBEsol": 0.26}, "core's_part_of_a_in_HSE06_MHz": -0.18, "axial_b_MHz": {"HSE06": 0.34, "DD-PBE0": 0.33, "r²SCAN": 0.4, "PBEsol": 0.5}, "principal_values_in_HSE06_MHz": [0.92, -0.11, -0.06], "axis_of_b_in_HSE06": "0.89 0.39 -0.24", "quadrupole_coupling_eQVzz/h_MHz": {"HSE06": -2.71, "DD-PBE0": -2.73, "r²SCAN": -2.69, "PBEsol": -2.42}, "η_in_HSE06": 0.54}, {"nucleus": "¹¹B", "count": 1, "place_Å": "1.47 -1.48 -0.17", "from_the_nearest_atom_with_the_most_spin_Å": 1.71, "neighbours": "2 N at 1.44 to 1.54 Å and 1 C at 1.71 Å", "spin_on_each_atom": {"HSE06": 0.041, "DD-PBE0": 0.041, "r²SCAN": 0.033, "PBEsol": 0.045}, "spin_in_its_sphere_in_HSE06": {"s": -0.005, "p": 0.005}, "isotropic_a_MHz": {"HSE06": -25.2, "DD-PBE0": -25.4, "r²SCAN": -27.9, "PBEsol": -17.9}, "core's_part_of_a_in_HSE06_MHz": -1.48, "axial_b_MHz": {"HSE06": 2.07, "DD-PBE0": 2.06, "r²SCAN": 2.05, "PBEsol": 2.13}, "principal_values_in_HSE06_MHz": [-29.1, -25.4, -21.0], "quadrupole_coupling_eQVzz/h_MHz": {"HSE06": 3.42, "DD-PBE0": 3.44, "r²SCAN": 3.39, "PBEsol": 3.1}, "η_in_HSE06": 0.22}, {"nucleus": "¹¹B", "count": 1, "place_Å": "2.95 0.64 -0.28", "from_the_nearest_atom_with_the_most_spin_Å": 1.55, "neighbours": "2 N at 1.41 to 1.45 Å and 1 C at 1.55 Å", "spin_on_each_atom": {"HSE06": 0.07, "DD-PBE0": 0.07, "r²SCAN": 0.063, "PBEsol": 0.071}, "spin_in_its_sphere_in_HSE06": {"s": -0.002, "p": 0.023}, "isotropic_a_MHz": {"HSE06": -17.9, "DD-PBE0": -17.9, "r²SCAN": -18.0, "PBEsol": -13.2}, "core's_part_of_a_in_HSE06_MHz": -4.01, "axial_b_MHz": {"HSE06": 3.39, "DD-PBE0": 3.39, "r²SCAN": 3.11, "PBEsol": 3.54}, "principal_values_in_HSE06_MHz": [-24.4, -18.3, -11.1], "quadrupole_coupling_eQVzz/h_MHz": {"HSE06": 4.0, "DD-PBE0": 4.02, "r²SCAN": 4.03, "PBEsol": 3.69}, "η_in_HSE06": 0.2}, {"nucleus": "¹⁴N", "count": 1, "place_Å": "0.69 1.63 -0.25", "from_the_nearest_atom_with_the_most_spin_Å": 1.6, "neighbours": "2 B at 1.47 to 1.56 Å and 1 C at 1.60 Å", "spin_on_each_atom": {"HSE06": 0.044, "DD-PBE0": 0.043, "r²SCAN": 0.043, "PBEsol": 0.058}, "spin_in_its_sphere_in_HSE06": {"s": -0.001, "p": 0.022}, "isotropic_a_MHz": {"HSE06": -2.85, "DD-PBE0": -2.98, "r²SCAN": 1.25, "PBEsol": -2.61}, "core's_part_of_a_in_HSE06_MHz": -2.02, "axial_b_MHz": {"HSE06": 3.18, "DD-PBE0": 3.17, "r²SCAN": 3.12, "PBEsol": 3.55}, "principal_values_in_HSE06_MHz": [-6.69, -5.39, 3.52], "axis_of_b_in_HSE06": "0.06 0.09 0.99", "quadrupole_coupling_eQVzz/h_MHz": {"HSE06": 3.44, "DD-PBE0": 3.45, "r²SCAN": 3.47, "PBEsol": 3.13}, "η_in_HSE06": 0.21}, {"nucleus": "¹¹B", "count": 1, "place_Å": "1.77 2.63 -0.28", "from_the_nearest_atom_with_the_most_spin_Å": 2.42, "neighbours": "3 N at 1.42 to 1.47 Å", "spin_on_each_atom": {"HSE06": 0.029, "DD-PBE0": 0.029, "r²SCAN": 0.029, "PBEsol": 0.033}, "spin_in_its_sphere_in_HSE06": {"s": 0.001, "p": 0.017}, "isotropic_a_MHz": {"HSE06": 0.44, "DD-PBE0": 0.55, "r²SCAN": 1.48, "PBEsol": -0.01}, "core's_part_of_a_in_HSE06_MHz": -3.17, "axial_b_MHz": {"HSE06": 1.64, "DD-PBE0": 1.63, "r²SCAN": 1.61, "PBEsol": 1.94}, "principal_values_in_HSE06_MHz": [3.73, -2.43, 0.01], "axis_of_b_in_HSE06": "-0.04 -0.07 1.00", "quadrupole_coupling_eQVzz/h_MHz": {"HSE06": 3.68, "DD-PBE0": 3.7, "r²SCAN": 3.7, "PBEsol": 3.41}, "η_in_HSE06": 0.03}, {"nucleus": "¹⁴N", "count": 1, "place_Å": "0.33 -2.36 -0.05", "from_the_nearest_atom_with_the_most_spin_Å": 2.83, "neighbours": "3 B at 1.44 to 1.47 Å", "spin_on_each_atom": {"HSE06": 0.026, "DD-PBE0": 0.026, "r²SCAN": 0.03, "PBEsol": 0.033}, "spin_in_its_sphere_in_HSE06": {"s": 0.001, "p": 0.019}, "isotropic_a_MHz": {"HSE06": 0.68, "DD-PBE0": 0.68, "r²SCAN": 1.58, "PBEsol": 0.25}, "core's_part_of_a_in_HSE06_MHz": -1.51, "axial_b_MHz": {"HSE06": 1.49, "DD-PBE0": 1.47, "r²SCAN": 1.63, "PBEsol": 1.78}, "principal_values_in_HSE06_MHz": [3.67, -1.01, -0.61], "axis_of_b_in_HSE06": "0.21 -0.04 0.98", "quadrupole_coupling_eQVzz/h_MHz": {"HSE06": -0.71, "DD-PBE0": -0.71, "r²SCAN": -0.73, "PBEsol": -0.74}, "η_in_HSE06": 0.47}, {"nucleus": "¹¹B", "count": 1, "place_Å": "-0.67 2.38 -0.17", "from_the_nearest_atom_with_the_most_spin_Å": 3.03, "neighbours": "3 N at 1.46 to 1.56 Å", "spin_on_each_atom": {"HSE06": 0.019, "DD-PBE0": 0.019, "r²SCAN": 0.02, "PBEsol": 0.021}, "spin_in_its_sphere_in_HSE06": {"p": 0.008}, "isotropic_a_MHz": {"HSE06": -1.28, "DD-PBE0": -1.26, "r²SCAN": 0.0, "PBEsol": -1.29}, "core's_part_of_a_in_HSE06_MHz": -1.53, "axial_b_MHz": {"HSE06": 0.94, "DD-PBE0": 0.93, "r²SCAN": 0.99, "PBEsol": 1.1}, "principal_values_in_HSE06_MHz": [-3.11, -1.33, 0.59], "quadrupole_coupling_eQVzz/h_MHz": {"HSE06": 3.22, "DD-PBE0": 3.24, "r²SCAN": 3.19, "PBEsol": 2.92}, "η_in_HSE06": 0.25}], "agreement_between_methods": {"about": "Each is against HSE06. The overlap is 1 − Σ|s − s′|/Σ(|s| + |s′|) over all atoms, and is 1 where their spins are the same. The counts and the mean are over the shells above that have a principal value of 5 MHz or more in HSE06, and the mean is of the changes' sizes, in the principal value whose axis lies nearest to that of HSE06's largest. DD-PBE0 has nearly HSE06's share of exact exchange in this host, so their agreement is little test.", "DD-PBE0": {"overlap_of_the_atoms'_spins": 1.0, "shells_with_the_same_sign_of_a": "4 of 4", "same_strongest_shell": true, "mean_change_in_the_largest_principal_value_percent": 1}, "r²SCAN": {"overlap_of_the_atoms'_spins": 0.98, "shells_with_the_same_sign_of_a": "3 of 4", "same_strongest_shell": true, "mean_change_in_the_largest_principal_value_percent": 26}, "PBEsol": {"overlap_of_the_atoms'_spins": 0.91, "shells_with_the_same_sign_of_a": "4 of 4", "same_strongest_shell": true, "mean_change_in_the_largest_principal_value_percent": 17}}, "host_crystal": {"space_group": "P6_3/mmc", "primitive_cell_Å": ["2.5040 0.0000 0.0000", "-1.2520 2.1685 0.0000", "0.0000 0.0000 6.6610"], "supercell_matrix": [[-2, 3, -1], [-2, 3, 1], [5, 3, -1]], "nearest_image_Å": 12.8}, "run_times": ["a rough start in PBEsol or PBEsol+U, an HSE06 relaxation, and the couplings in HSE06 and then in the three other methods, in VASP (167 atoms): 2,015 s on 16 vCPUs (AMD EPYC)."]}